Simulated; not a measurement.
{"series": "Capture at the (+1/0) level of defects on a site of O in rutile TiO₂", "what_changes": "the atom that is put in", "about": "These values are gathered from the members' own records, and the series may have further members that aren't given here. A pair of members is compared in the methods that have both. The methods disagree on it if two put it in opposite orders, each by more than any stated margin, and it's otherwise too close to tell if one is within that margin. Signs are counted likewise. A percentage is null where the mean size is within the margin. Agreement between methods doesn't show that they're right.", "quantities": [{"quantity": "the level above the valence band, in eV", "methods_and_checks": ["DFT, in supercells of 120 to 224 sites, with the screened hybrid HSE06, r²SCAN with 1/ε∞ of exact exchange (DD-r²SCAN), the middle-range hybrid HISS and plain r²SCAN. Each has its own band edges and its own curves, along the line between the two charges' minima. A small v is a vacancy. HSE06's levels passed their lab check, missing 55 measured ones, mostly in Si, Ge and GaN, by 0.13 eV on average (10% of the gap), while HISS's and r²SCAN's failed it. HSE06's differences within a host missed by 0.14 eV, nearly their own mean size, its only three in oxides were about 0.4 eV too shallow, and no gate oxide or silicon nitride was checked."], "members": [{"member": "v_O", "note": "Its own record has further notes.", "HSE06": 3.18, "DD-r²SCAN": 3.19, "HISS": 3.44}, {"member": "F_O", "note": "Its own record has further notes.", "HSE06": 3.13, "DD-r²SCAN": 3.16, "HISS": 3.35}], "agreement": {"margin": 0.03, "all methods": {"on_each_member's_sign": {"agree": 2, "disagree": 0}, "on_each_pair's_order": {"agree": 0, "disagree": 0, "too_close_to_tell": 1}}, "DD-r²SCAN against HSE06": {"on_each_member's_sign": {"agree": 2, "disagree": 0}, "on_each_pair's_order": {"agree": 0, "disagree": 0, "too_close_to_tell": 1}, "mean_difference": 0.02, "mean_absolute_difference_as_percent_of_the_mean_size": 0.6, "mean_absolute_difference_in_changes_between_members_as_percent_of_their_mean_size": 40.0}, "HISS against HSE06": {"on_each_member's_sign": {"agree": 2, "disagree": 0}, "on_each_pair's_order": {"agree": 1, "disagree": 0}, "mean_difference": 0.24, "mean_absolute_difference_as_percent_of_the_mean_size": 7.6, "mean_absolute_difference_in_changes_between_members_as_percent_of_their_mean_size": 80.0}}}, {"quantity": "the mean of the two charges' relaxation energies, in eV", "methods_and_checks": ["DFT, in supercells of 120 to 224 sites, with the screened hybrid HSE06, r²SCAN with 1/ε∞ of exact exchange (DD-r²SCAN), the middle-range hybrid HISS and plain r²SCAN. Each has its own band edges and its own curves, along the line between the two charges' minima. A small v is a vacancy. These missed their lab check: 20 in HSE06, mostly in GaN, were too large by 0.17 eV on average (53% of their mean), as an offset and not a factor, though changes within a host were good to 28%."], "members": [{"member": "v_O", "note": "Its own record has further notes. HSE06's, DD-r²SCAN's and HISS's rest on an extended curve.", "HSE06": 0.89, "HISS": 1.1}, {"member": "F_O", "note": "Its own record has further notes. HSE06's, DD-r²SCAN's and HISS's rest on an extended curve.", "HSE06": 0.99, "DD-r²SCAN": 0.93, "HISS": 1.26}]}, {"quantity": "the classical barrier to capturing an electron, in eV, where the level is in the gap and the curves give one under 2.5", "methods_and_checks": ["DFT, in supercells of 120 to 224 sites, with the screened hybrid HSE06, r²SCAN with 1/ε∞ of exact exchange (DD-r²SCAN), the middle-range hybrid HISS and plain r²SCAN. Each has its own band edges and its own curves, along the line between the two charges' minima. A small v is a vacancy. These missed their lab check: half of 16 in HSE06 were 0.12 to 2.3 eV where the measured activation energy is under 0.09, so a high one doesn't show that the real capture is slow."], "members": [{"member": "v_O", "note": "Its own record has further notes. HSE06's, DD-r²SCAN's and HISS's rest on an extended curve.", "DD-r²SCAN": 0.07, "HISS": 0.03}, {"member": "F_O", "note": "Its own record has further notes. HSE06's, DD-r²SCAN's and HISS's rest on an extended curve.", "HISS": 0.04}]}, {"quantity": "the classical barrier to capturing a hole, in eV, where the level is in the gap and the curves give one under 2.5", "methods_and_checks": ["DFT, in supercells of 120 to 224 sites, with the screened hybrid HSE06, r²SCAN with 1/ε∞ of exact exchange (DD-r²SCAN), the middle-range hybrid HISS and plain r²SCAN. Each has its own band edges and its own curves, along the line between the two charges' minima. A small v is a vacancy. These missed their lab check: half of 16 in HSE06 were 0.12 to 2.3 eV where the measured activation energy is under 0.09, so a high one doesn't show that the real capture is slow."], "members": [{"member": "v_O", "note": "Its own record has further notes. HSE06's, DD-r²SCAN's and HISS's rest on an extended curve."}, {"member": "F_O", "note": "Its own record has further notes."}]}]}